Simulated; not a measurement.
{"material": "amorphous SiO₂/largely crystalline HfO₂ with an oxide layer of In, at 10.9×10¹⁴ cations/cm²", "family": "thinner and thicker dipole layers between amorphous silica and largely crystalline hafnia", "design": {"dopant": "In", "codopant": null, "share": 50, "cations": 12}, "added_cations_1e14_per_cm2": {"In": 10.88}, "method": "Learned potentials made this structure. NEP89 quenched the two films, and PET-MAD relaxed them, and then, with every mass set to 25 u, melted the middle of the stack at 5000 K, held it at 3200 K for 4.5 ps, cooled it to 1400 K in 9 ps and then to 100 K, and relaxed it. r²SCAN at 500 eV (PAW, Γ point, dipole correction) then relaxed it for up to 12 steps, towards 0.12 eV/Å. Atoms tagged 0 stayed where the potentials put them, and those tagged 2 moved as one body. The undoped stacks' and crystalline oxides' values were calculated beforehand in the DFT code, with the same PAW files. A threshold shift is the vacuum step of a blank, which is the same stack with a layer of HfO₂, less this stack's. The blank's layer has as many cations as this one. What HSE06 adds to the blank is taken from a blank with eight. No cell was tested for whether bonds still join the silica to the hafnia.", "check_against_measurements": "At this dose the method failed its check. With La, Al and Y, mean shifts from the blank were 0.37 V off, where predicting no shift gives 0.29, though the three came out in the measured order. From the stack with no layer, which wasn't the check's zero, they were 0.20 V off. The measured values were interpolated or scaled from other doses, and the other elements and quantities are unchecked at this one. No measured shift was compared for In.", "limits": "There is no silicon channel, gate metal or fixed charge, and the layer was put at the interface by hand. The potentials have no explicit long-range electrostatics. PET-MAD's energies favour large dipoles more than r²SCAN's do, so it probably exaggerates differences between layers. The slab's free faces can set its gap. The melt's height is fixed by an assumed volume for each oxide, which the added thickness mostly repeats.", "note": "This is one small glass. Its step scatters from glass to glass by 0.6 to 1.2 V, depending on the layer, so only the mean of many is a prediction. A state's shares are as the DFT code divides it among the atoms, and another division would give other shares.", "zero_of_the_shifts": "The blank only adds HfO₂ to HfO₂, which should shift nothing, yet its vacuum step lies 0.41 ± 0.05 V from that of the stack with no layer, for an unknown cause. So the zero of these shifts is unsure by about that much, and those from the blank were mostly more negative than the measured ones. This layer's mean shift is negative from the blank and positive from the stack with no layer, so the calculation doesn't show which way it moves a threshold.", "threshold_shift_of_all_cells_V": {"mean": -0.212, "standard_error": 0.07, "cells": 126, "mean_from_the_stack_with_no_layer": 0.197}, "r2SCAN": {"vacuum_step_hafnia_less_silica_eV": -1.262, "slab_gap_eV": 2.65, "highest_filled_state_shares": {"O": 0.96, "Si": 0.0, "Hf": 0.03, "In": 0.01}, "lowest_empty_state_shares": {"O": 0.56, "Si": 0.02, "Hf": 0.03, "In": 0.39}, "threshold_shift_V": 0.01, "largest_force_left_eV_per_angstrom": 0.043, "dopants": {"In": {"effective_coordination_number": 4.88, "oxygen_bond_angstrom": 2.134, "share_of_its_oxygens_on_Si": 0.23, "share_of_its_oxygens_on_Hf": 0.69}}, "Si_O_Si_bridges": 44, "oxygens_on_one_Si": 8, "O_O_bonds": 0}, "structure_from_the_learned_potentials": {"cell_angstrom": [10.5, 10.5, 30.0], "elements": "O O O O Si O O Si Si Si O O Si O O O O Si Si O O O O O Si Si O Si O O O O O Si Si Si O Si Si Si Si O O O O O O Si O O O O O O O O O O Si Si Si O O Si O O Si O O O Si O O O Hf O O Hf O O O Hf O O Hf O Hf Hf O O O O Hf Hf Hf O O O Hf Hf O O O O O O O Hf Hf Hf Hf O O Hf Hf O O O O Hf O O Hf Hf O Hf O Hf O O O Hf O O O O O O Hf O O O O O O O O O O O O In In O O O In In In O O In O In O O In O In O In In O In", "tags": "010010111110011101101110100110101000000001110010011010100001000001101110212112121222212221121112211222222211111112221111121121121212121222221211111111111111111111111111111111", "positions_angstrom": [[6.782, 2.084, 7.387], [9.137, 7.537, 13.23], [2.41, 1.189, 8.185], [6.141, 0.869, 5.148], [10.075, 8.43, 12.181], [6.708, 7.78, 6.416], [4.616, 7.942, 11.605], [10.287, 2.034, 10.896], [10.109, 5.04, 9.672], [6.051, 8.643, 11.779], [1.028, 7.711, 12.227], [4.824, 8.987, 5.269], [7.979, 6.825, 6.834], [6.852, 3.582, 10.364], [4.706, 6.048, 9.863], [9.566, 8.259, 10.61], [10.348, 5.186, 8.07], [2.314, 0.516, 9.679], [8.39, 7.506, 9.811], [9.706, 1.882, 7.79], [1.237, 1.446, 10.479], [0.756, 6.739, 19.267], [7.624, 6.841, 15.362], [5.014, 4.557, 7.585], [4.429, 0.734, 12.016], [10.426, 5.354, 6.454], [1.465, 5.712, 6.002], [1.376, 6.145, 11.948], [2.016, 9.45, 9.285], [2.702, 5.34, 8.28], [0.783, 5.79, 10.463], [10.083, 3.88, 5.898], [9.996, 3.539, 10.262], [9.359, 0.531, 8.624], [7.016, 2.098, 5.775], [4.957, 0.007, 5.876], [5.346, 5.989, 5.326], [6.513, 0.741, 8.244], [1.21, 9.049, 7.908], [5.143, 7.518, 5.936], [9.977, 2.309, 6.244], [7.015, 8.055, 10.535], [8.05, 9.215, 15.255], [8.651, 5.847, 10.166], [9.336, 6.486, 5.959], [7.905, 10.429, 8.263], [3.569, 0.453, 10.663], [2.366, 6.455, 7.153], [0.948, 1.643, 5.909], [5.737, 10.215, 11.939], [5.915, 1.29, 9.615], [7.331, 5.355, 7.023], [9.954, 9.942, 12.607], [8.602, 1.874, 5.435], [4.219, 3.484, 9.721], [1.222, 7.476, 7.698], [6.362, 3.542, 5.374], [3.753, 7.246, 6.799], [2.174, 0.802, 6.589], [4.457, 6.336, 11.458], [5.979, 4.816, 6.304], [10.334, 9.829, 8.183], [5.356, 10.391, 7.474], [4.13, 4.898, 8.901], [1.809, 9.721, 6.56], [2.968, 5.92, 11.881], [5.522, 2.691, 10.354], [3.577, 0.885, 5.768], [9.27, 0.994, 10.168], [5.565, 5.614, 12.373], [7.918, 7.942, 14.214], [8.545, 7.534, 8.154], [7.733, 5.57, 23.026], [0.949, 4.169, 18.567], [2.481, 6.689, 23.322], [9.476, 6.93, 21.228], [0.8, 1.647, 19.414], [9.483, 1.437, 23.324], [0.895, 10.132, 15.203], [7.731, 8.096, 22.834], [8.596, 4.245, 17.054], [4.231, 4.105, 24.422], [4.223, 2.849, 22.839], [5.982, 8.062, 24.785], [2.481, 1.44, 23.324], [2.569, 7.955, 16.914], [5.983, 6.688, 23.317], [4.23, 9.354, 24.42], [2.484, 5.255, 24.852], [8.119, 4.416, 13.714], [2.493, 9.34, 20.919], [0.728, 8.095, 22.836], [7.826, 8.077, 20.696], [2.474, 0.297, 19.516], [4.218, 3.02, 20.67], [5.984, 5.254, 24.846], [0.729, 2.846, 22.841], [7.797, 6.679, 18.935], [7.758, 8.189, 17.287], [5.982, 1.438, 23.322], [9.482, 2.81, 24.794], [2.479, 8.062, 24.792], [5.981, 0.002, 24.849], [2.482, 0.004, 24.85], [4.231, 0.323, 23.03], [7.731, 2.846, 22.838], [4.056, 6.93, 19.161], [4.349, 8.587, 17.274], [7.674, 2.985, 20.738], [0.564, 3.181, 20.651], [4.325, 8.245, 20.741], [7.964, 1.409, 14.953], [6.122, 4.123, 20.158], [0.731, 9.351, 24.421], [7.732, 9.35, 24.419], [9.482, 0.0, 24.85], [9.307, 4.142, 20.212], [2.482, 6.846, 21.199], [5.994, 6.923, 21.16], [9.534, 0.321, 19.565], [9.517, 9.461, 21.095], [7.732, 0.321, 23.032], [2.43, 5.649, 19.502], [4.496, 3.001, 17.322], [9.481, 8.059, 24.788], [0.66, 8.184, 20.752], [6.099, 9.366, 20.689], [7.733, 4.104, 24.419], [5.915, 1.775, 21.186], [9.481, 5.253, 24.848], [2.199, 0.392, 17.441], [0.732, 4.102, 24.425], [2.708, 1.619, 21.133], [5.981, 2.813, 24.79], [10.054, 2.172, 12.499], [0.732, 0.319, 23.031], [0.734, 5.568, 23.032], [2.48, 2.813, 24.796], [9.484, 6.687, 23.319], [4.223, 8.098, 22.836], [3.595, 0.683, 13.362], [4.231, 5.572, 23.031], [9.707, 7.624, 17.136], [3.903, 4.274, 18.852], [4.146, 9.598, 19.022], [0.766, 5.216, 13.087], [2.973, 2.555, 16.164], [0.696, 9.564, 19.138], [2.367, 4.179, 20.895], [8.264, 9.26, 18.994], [6.413, 9.815, 17.415], [6.026, 0.362, 19.258], [9.802, 0.619, 14.266], [4.483, 9.842, 15.657], [0.014, 2.499, 15.352], [7.765, 1.633, 19.187], [5.829, 5.734, 18.801], [2.788, 0.514, 15.224], [9.654, 5.59, 18.465], [4.28, 1.736, 19.026], [5.63, 4.616, 16.834], [7.329, 4.805, 11.842], [9.748, 0.888, 17.508], [10.128, 3.793, 13.825], [5.874, 7.302, 17.298], [9.469, 1.74, 21.188], [6.364, 0.193, 15.462], [6.076, 1.927, 16.786], [8.235, 2.17, 16.95], [6.68, 8.233, 13.221], [0.795, 9.003, 16.997], [1.004, 2.253, 17.224], [5.082, 2.227, 11.853], [7.221, 4.875, 15.563]]}, "structure_after_r2SCAN": {"cell_angstrom": [10.5, 10.5, 30.0], "elements": "O O O O Si O O Si Si Si O O Si O O O O Si Si O O O O O Si Si O Si O O O O O Si Si Si O Si Si Si Si O O O O O O Si O O O O O O O O O O Si Si Si O O Si O O Si O O O Si O O O Hf O O Hf O O O Hf O O Hf O Hf Hf O O O O Hf Hf Hf O O O Hf Hf O O O O O O O Hf Hf Hf Hf O O Hf Hf O O O O Hf O O Hf Hf O Hf O Hf O O O Hf O O O O O O Hf O O O O O O O O O O O O In In O O O In In In O O In O In O O In O In O In In O In", "tags": "010010111110011101101110100110101000000001110010011010100001000001101110212112121222212221121112211222222211111112221111121121121212121222221211111111111111111111111111111111", "positions_angstrom": [[6.782, 2.084, 7.387], [9.357, 7.41, 12.82], [2.41, 1.189, 8.185], [6.141, 0.869, 5.148], [10.378, 8.363, 11.916], [6.708, 7.78, 6.416], [4.828, 7.909, 11.621], [10.391, 1.982, 10.855], [10.239, 4.992, 9.671], [6.244, 8.657, 11.733], [1.324, 7.656, 12.056], [4.824, 8.987, 5.269], [7.979, 6.825, 6.834], [6.845, 3.654, 10.179], [4.781, 6.05, 9.819], [9.856, 8.2, 10.363], [10.348, 5.186, 8.07], [2.387, 0.477, 9.645], [8.553, 7.48, 9.775], [9.706, 1.882, 7.79], [1.338, 1.406, 10.458], [1.208, 6.44, 18.822], [7.97, 6.669, 14.978], [5.014, 4.557, 7.585], [4.578, 0.71, 11.856], [10.426, 5.354, 6.454], [1.465, 5.712, 6.002], [1.615, 6.061, 11.921], [2.048, 9.423, 9.267], [2.702, 5.34, 8.28], [0.968, 5.631, 10.472], [10.083, 3.88, 5.898], [10.049, 3.495, 10.253], [9.359, 0.531, 8.624], [7.016, 2.098, 5.775], [4.957, 0.007, 5.876], [5.346, 5.989, 5.326], [6.513, 0.741, 8.244], [1.21, 9.049, 7.908], [5.143, 7.518, 5.936], [9.977, 2.309, 6.244], [7.231, 8.055, 10.539], [8.625, 9.025, 15.016], [8.816, 5.832, 10.163], [9.336, 6.486, 5.959], [7.905, 10.429, 8.263], [3.712, 0.411, 10.518], [2.366, 6.455, 7.153], [0.948, 1.643, 5.909], [5.908, 10.226, 11.813], [5.938, 1.311, 9.602], [7.331, 5.355, 7.023], [10.237, 9.861, 12.353], [8.602, 1.874, 5.435], [4.194, 3.489, 9.723], [1.222, 7.476, 7.698], [6.362, 3.542, 5.374], [3.753, 7.246, 6.799], [2.174, 0.802, 6.589], [4.67, 6.306, 11.435], [5.979, 4.816, 6.304], [10.334, 9.829, 8.183], [5.356, 10.391, 7.474], [4.13, 4.898, 8.901], [1.809, 9.721, 6.56], [3.207, 5.826, 11.893], [5.547, 2.734, 10.289], [3.577, 0.885, 5.768], [9.319, 0.978, 10.167], [5.849, 5.616, 12.286], [8.289, 7.845, 13.935], [8.545, 7.534, 8.154], [8.172, 5.221, 22.584], [1.347, 3.865, 18.188], [2.92, 6.34, 22.881], [9.914, 6.596, 20.78], [1.241, 1.33, 19.029], [9.922, 1.088, 22.882], [1.213, 9.822, 14.893], [8.17, 7.747, 22.392], [8.877, 4.062, 16.678], [4.67, 3.756, 23.981], [4.662, 2.5, 22.398], [6.421, 7.713, 24.344], [2.92, 1.091, 22.882], [2.987, 7.662, 16.469], [6.422, 6.339, 22.876], [4.67, 9.005, 23.979], [2.923, 4.906, 24.411], [8.375, 4.244, 13.473], [2.916, 9.002, 20.493], [1.167, 7.746, 22.395], [8.257, 7.761, 20.271], [2.911, -0.034, 19.1], [4.63, 2.674, 20.264], [6.424, 4.904, 24.405], [1.168, 2.497, 22.4], [8.212, 6.39, 18.561], [8.166, 7.888, 16.906], [6.422, 1.089, 22.881], [9.921, 2.461, 24.353], [2.918, 7.713, 24.35], [6.42, -0.347, 24.408], [2.922, -0.345, 24.409], [4.67, -0.026, 22.589], [8.17, 2.497, 22.397], [4.463, 6.595, 18.714], [4.778, 8.238, 16.84], [8.098, 2.655, 20.316], [0.975, 2.866, 20.251], [4.741, 7.909, 20.299], [8.28, 1.199, 14.601], [6.538, 3.78, 19.752], [1.17, 9.002, 23.98], [8.171, 9.001, 23.978], [9.922, -0.348, 24.409], [9.714, 3.823, 19.794], [2.927, 6.506, 20.767], [6.414, 6.572, 20.707], [9.96, 0.014, 19.134], [9.955, 9.135, 20.664], [8.171, -0.028, 22.591], [2.846, 5.308, 19.1], [4.85, 2.695, 16.939], [9.92, 7.71, 24.347], [1.088, 7.86, 20.314], [6.516, 9.023, 20.237], [8.172, 3.755, 23.978], [6.352, 1.428, 20.754], [9.92, 4.904, 24.407], [2.605, 0.104, 17.069], [1.171, 3.753, 23.984], [3.147, 1.269, 20.718], [6.42, 2.464, 24.349], [10.254, 2.09, 12.45], [1.171, -0.03, 22.59], [1.173, 5.219, 22.591], [2.92, 2.464, 24.354], [9.923, 6.338, 22.878], [4.662, 7.749, 22.395], [3.679, 0.589, 13.136], [4.67, 5.223, 22.59], [10.095, 7.216, 16.762], [4.295, 3.916, 18.506], [4.556, 9.249, 18.586], [0.996, 5.231, 13.132], [3.305, 2.294, 15.822], [1.111, 9.239, 18.697], [2.767, 3.843, 20.51], [8.674, 8.978, 18.579], [6.787, 9.482, 16.996], [6.445, 0.05, 18.816], [10.152, 0.434, 14.078], [4.881, 9.532, 15.246], [0.265, 2.331, 15.168], [8.182, 1.326, 18.758], [6.26, 5.43, 18.472], [3.123, 0.169, 14.994], [10.057, 5.301, 18.076], [4.683, 1.39, 18.62], [5.904, 4.358, 16.497], [7.559, 4.732, 11.67], [10.134, 0.637, 17.12], [10.396, 3.708, 13.724], [6.316, 6.96, 16.906], [9.887, 1.412, 20.757], [6.739, -0.062, 15.092], [6.444, 1.64, 16.449], [8.628, 1.967, 16.57], [6.961, 8.382, 13.17], [1.165, 8.589, 16.595], [1.407, 1.996, 16.897], [5.176, 2.234, 11.792], [7.442, 4.738, 15.257]]}, "run_times": ["melt and quench of 2 cells with the learned potential PET-MAD, 64 runs (174 atoms): 3,226 to 5,689 s each on 4 vCPUs (AMD EPYC, Intel Xeon).", "r²SCAN relaxation, 127 runs (174 atoms): 132 to 1,174 s each on 16 vCPUs (AMD EPYC, Intel Xeon).", "HSE06 single point, 4 runs (174 atoms): 539 to 1,012 s each on 16 vCPUs (AMD EPYC, Intel Xeon)."]}